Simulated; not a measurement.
{"formula": "Mn4Ir2GaSi", "space_group": "P-4m2", "property": "Mössbauer parameters", "of": {"nucleus": "193Ir"}, "method": {"name": "r²SCAN", "program": "dft", "known_error": "These runs use the DFT code's usual PAW data, as the ground state did."}, "notes": ["The hyperfine field rests on the calculated magnetic order, leaves out its orbital and dipolar parts, which can be as large, and isn't given as a value. It has hardly been tested at this nucleus, and may be several times off.", "Spin–orbit coupling is left out, which can move the gradients at and beside Ir. In our tests it moved some heavy elements' by next to nothing, and Bi's in Bi₂Se₃ by over half.", "The gradients are those of the magnetic state, whose order, uneven filling of the orbitals or slight distortion can give a site a gradient or an asymmetry that the structure's symmetry forbids.", "The remaining notes are on the crystal's structure and ground state.", "r²SCAN can give a metal moments that are too large, or that the real one lacks, and can choose the wrong order.", "r²SCAN's large moments on Mn made several metals' volumes over 5% too large in our tests."], "caution": "The crystal's structure or ground state is in some doubt; see the notes after the results.", "structure": {"cell": {"a": 3.839, "c": 7.284}, "sites": [["Mn", "1a", 0, 0, 0], ["Mn", "1c", 0.5, 0.5, 0.5], ["Mn", "2g", 0, 0.5, 0.2529], ["Ir", "2g", 0, 0.5, 0.7399], ["Ga", "1b", 0.5, 0.5, 0], ["Si", "1d", 0, 0, 0.5]], "relaxed_in": "r²SCAN", "starting_structure": "a calculated one from the Open Quantum Materials Database"}, "values": {"sites": {"Ir": {"isomer_shift_mm_per_s": 0.19, "quadrupole_splitting_mm_per_s": 1.0, "Vzz_1e21_V_per_m2": 6.1, "asymmetry": 0.61, "Vzz_axis": "along c", "contact_hyperfine_field_T": null}}}, "ground_state": {"method": "r²SCAN", "program": "dft", "energy_above_hull_meV_per_atom": 4, "magnetic_order": "ferrimagnetic"}, "notes_on_the_results": {"notes": ["The parameters are for atoms at rest. Velocities are for the γ ray of 73 keV. The splitting has the sign of eQVzz, for the ground level's tabulated quadrupole moment Q of +751 mb (Stone, IAEA, INDC(NDS)-0833, 2021).", "At Ir the calculation gives a contact hyperfine field of −23.2 T, counted as positive along the crystal's net spin moment.", "By Löwdin's projections in the DFT code, Ir's d orbitals hold 8.14 electrons, and dxy + dx²−y² − (dxz + dyz)/2 − dz² is +0.05, with z along the axis of Vzz. These counts move charge from anions to cations, so they compare only between sites with like neighbours, and to about 0.03 electron. A positive imbalance makes Vzz more positive, but uneven p orbitals, which aren't counted, often outweigh it.", "The isomer shift is against Ir metal, from the density at the nucleus by a straight line that is fitted to the measured shifts of 7 sites. So few sites make the known error itself unsure, and five of them are complex ions, which we calculated in salts of our own choice.", "The remaining notes are on the crystal's structure and ground state.", "The crystal's relaxation moved far from the starting structure."]}, "run_times": {"this_property": ["r²SCAN single point with electric field gradients (8 atoms, 3,600 k-points, spin-polarised): 68 s on 16 vCPUs (Intel Xeon).", "r²SCAN single point with electric field gradients on a coarser k-mesh as a check (8 atoms, 1,728 k-points, spin-polarised): 94 s on 4 vCPUs (Intel Xeon).", "r²SCAN single point (8 atoms, 810 k-points, spin-polarised): 98 s on 4 vCPUs (AMD EPYC).", "Together these used 31 vCPU-minutes."]}}